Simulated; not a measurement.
{"formula": "KB5O7(OH)2", "space_group": "P2_1/c", "property": "spin–orbit splittings at the band edges", "method": {"name": "r²SCAN with spin–orbit coupling", "program": "dft", "known_error": "In our tests on 11 semiconductors with no atom heavier than tellurium, r²SCAN's split-off energies were typically 5% under the measured ones (in Carrier and Wei, arXiv:cond-mat/0403409), while its gaps are usually too narrow, and its spin splittings have had only one test against measurement (Sakano et al., arXiv:1205.3005)."}, "notes": ["The bands, and so the gap, were made self-consistent with spin–orbit coupling, with no atom moved.", "The crystal has an inversion, which with time reversal keeps every level twofold, so no band's spins are split.", "Coordinates of k are in the reciprocal axes of the conventional cell.", "The remaining notes are on the crystal's structure and ground state.", "The gap in r²SCAN is typically 20 to 30% too narrow, by our tests."], "structure": {"cell": {"a": 7.675, "b": 9.053, "c": 12.274, "beta": 119.13}, "sites": [["K", "4e", 0.1518, 0.0763, 0.2654], ["H", "4e", 0.1932, 0.0899, 0.0268], ["H", "4e", 0.4486, 0.5782, 0.6444], ["B", "4e", 0.019, 0.7516, 0.036], ["B", "4e", 0.2588, 0.5635, 0.075], ["B", "4e", 0.2786, 0.7028, 0.2532], ["B", "4e", 0.38, 0.6491, 0.4726], ["B", "4e", 0.4545, 0.1576, 0.5719], ["O", "4e", 0.087, 0.7324, 0.6601], ["O", "4e", 0.0987, 0.6466, 0.9905], ["O", "4e", 0.1329, 0.167, 0.0532], ["O", "4e", 0.2507, 0.631, 0.3504], ["O", "4e", 0.3155, 0.0465, 0.5207], ["O", "4e", 0.3518, 0.5915, 0.1979], ["O", "4e", 0.3571, 0.5623, 0.5564], ["O", "4e", 0.4242, 0.6747, 0.805], ["O", "4e", 0.4685, 0.2467, 0.4842]], "relaxed_in": "r²SCAN", "starting_structure": "a calculated one from the Materials Project"}, "values": {"r²SCAN_gap_without_the_coupling_eV": 6.56, "r²SCAN_gap_with_the_coupling_eV": 6.56, "valence_top_at": "zone-boundary point k = (0.5, 0, 0)", "conduction_bottom_at": "Γ", "valence_spin_splitting_meV": 0, "valence_spin_splitting_coefficient_α_eV_Å": 0, "conduction_spin_splitting_meV": 0, "conduction_spin_splitting_coefficient_α_eV_Å": 0}, "ground_state": {"method": "r²SCAN", "program": "dft", "energy_above_hull_meV_per_atom": 0, "magnetic_order": "none"}, "notes_on_the_results": {"notes": ["Without the coupling, neither edge is a threefold level that lies clear of the other bands, so no split-off energy is given."]}, "run_times": {"this_property": ["r²SCAN+SOC single point with band energies (68 atoms, 18 k-points, with a search for the band edges over many further k-points): 48 s on 16 vCPUs (AMD EPYC)."]}}